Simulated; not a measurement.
{"formula": "Rb2MgNiF6", "space_group": "P4/mmm", "property": "magnetic ground state among collinear orders", "method": {"name": "r²SCAN+U (U = 2.4 eV on Ni)", "program": "dft", "known_error": "On oxides and halides with a U in our tests, it told rightly whether a magnet has a net moment or is an antiferromagnet in 158 of 184, missed measured ordered moments by 0.3 μB on average, and gave an order to 10 of 11 that really have none. Its competing phases and elements may have used any of our builds. Put on one zero, their energies agreed within 0.13 meV per atom in nine of ten, but about one magnetic run in fifty ended in another state."}, "notes": ["The moments are spins alone, and a site's is that within a sphere whose radius is about 0.4 of its atom's shortest bond.", "In our tests on five chlorides and bromides, the gap in r²SCAN with a U was up to 1.5 eV too narrow. We have tested no fluoride, whose gap may be several eV too narrow."], "caution": "Some of these results are doubtful; see the notes after them.", "structure": {"cell": {"a": 5.749, "c": 4.072}, "sites": [["Rb", "2e", 0, 0.5, 0.5], ["Mg", "1a", 0, 0, 0], ["Ni", "1c", 0.5, 0.5, 0], ["F", "1b", 0, 0, 0.5], ["F", "1d", 0.5, 0.5, 0.5], ["F", "4j", 0.2486, 0.2486, 0]], "relaxed_in": "r²SCAN+U (U = 2.4 eV on Ni)", "starting_structure": "a calculated one, made by putting other elements into a structure from the Materials Project or the Crystallography Open Database and relaxing it with the learned potential PET-OMat"}, "values": {"magnetic_order": "antiferromagnetic", "kind_of_order_is_decided_in_this_method": true, "net_moment_μB_per_formula_unit": 0.0, "site_moments_μB": {"Ni": [1.76, -1.76]}, "list_of_orders": [{"order": "the ground state's order (spins opposed in all of the Ni–Ni pairs at 4.07 Å and all at 5.75 Å)", "energy_meV_per_magnetic_atom": -22}, {"order": "spins opposed in all of the Ni–Ni pairs at 4.07 Å and half at 5.75 Å", "energy_meV_per_magnetic_atom": -22}, {"order": "spins opposed in all of the Ni–Ni pairs at 4.07 Å and none at 5.75 Å", "energy_meV_per_magnetic_atom": -21}, {"order": "spins opposed in none of the Ni–Ni pairs at 4.07 Å and all at 5.75 Å", "energy_meV_per_magnetic_atom": -0.3}, {"order": "parallel spins", "energy_meV_per_magnetic_atom": 0}]}, "ground_state": {"method": "r²SCAN+U", "program": "dft", "energy_above_hull_meV_per_atom": 1}, "notes_on_the_results": {"notes": ["By their coarse meshes of k-points, the list's energies can be several meV off.", "Spins are opposed in all of the Ni–Ni pairs at 4.07 Å and in all at 5.75 Å. The spins form alternating (111) layers, 2.9 Å apart. The pairs that F bridges at over 140° are Ni–F–Ni at 4.07 Å (180°), all opposed.", "This is the lowest state found from seven collinear starts. The list's distances and energies, per Ni, are from rougher runs with fewer k-points, on the structure relaxed from parallel spins. With the full k-points, and relaxed only where that promised a gain, this state lies 22 meV per Ni below parallel spins. Relaxing this order promised next to no gain, so its structure is the one to which the parallel start relaxed. The list leaves out further states, from −0.2 up."]}}